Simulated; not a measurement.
{"formula": "SmCrO3", "space_group": "Pnma", "property": "relaxed structure and ground state", "method": {"name": "MS2", "program": "VASP 6.6.1", "in_general": "The crystal is relaxed with density functional theory in VASP, a plane-wave PAW code, using MS2, a meta-GGA functional, with spin. DFT starts from a learned potential's guess (PET-MAD or PET-OMat) where that lies near the starting structure, and from the starting structure too where the guess goes far. A few collinear magnetic orders are tried wherever a moment survives, and the relaxation keeps the starting symmetry unless such an order lowers it. All this is at 0 K, for perfectly ordered crystals, without zero-point energy, spin–orbit coupling, a Hubbard U or long-range dispersion forces. VASP gives the energies, forces and stresses, and our own optimiser moves the atoms and the cell, with the stress corrected for the finite cutoff. In our tests, runs on one structure settled in states up to 0.17 eV per atom apart, and volumes were up to 8% too small.", "caveats": ["Sm's empty 4f level may really lie below the conduction band, and narrow the gap.", "Holding 4f in the core can leave false steps in formation energy against La and Lu, which keep it in the valence. We haven't measured them in MS2. A frozen 4f shell overstates the lanthanides' contraction. In our r²SCAN tests against measured cells, insulators' volumes were typically 2% too large with Pr or Nd and 1 to 2% too small with Dy to Tm, against 0.5% too large with Y, La or Lu.", "Our PAW files hold the 4f electrons of Sm in the core, as those of a trivalent ion, so its 4f moments and levels are left out unless a method treats that shell by name."]}, "notes": ["Sm is calculated as trivalent, with its 4f electrons held in the core, so their moment and levels are left out.", "Holding 4f in the core can leave false steps in formation energy against La and Lu, which keep it in the valence. We haven't measured them in MS2. A frozen 4f shell overstates the lanthanides' contraction. In our r²SCAN tests against measured cells, insulators' volumes were typically 2% too large with Pr or Nd and 1 to 2% too small with Dy to Tm, against 0.5% too large with Y, La or Lu. Sm's empty 4f level may really lie below the conduction band, and narrow the gap."], "values": {"volume_Å3_per_atom": 11.2, "density_g_per_cm3": 7.43, "formation_energy_eV_per_atom": -3.014, "band_gap_eV": 2.67, "least_direct_gap_eV": 2.73, "magnetic_order_without_4f_moments": "antiferromagnetic", "net_spin_moment_without_4f_moments_μB_per_formula_unit": 0.0, "largest_atomic_spin_moment_without_4f_moments_μB": 2.3}, "structure": {"cell": {"a": 5.508, "b": 7.628, "c": 5.329}, "sites": [["Sm", "4c", 0.0559, 0.25, 0.4858], ["Cr", "4a", 0, 0, 0], ["O", "4c", 0.4751, 0.25, 0.5921], ["O", "8d", 0.2053, 0.5485, 0.703]], "relaxed_in": "MS2", "starting_structure": "a calculated one from the Materials Project", "before_relaxation": {"space_group": "Pnma", "cell": {"a": 5.547, "b": 7.654, "c": 5.352}, "sites": [["Sm", "4c", 0.058, 0.25, 0.4856], ["Cr", "4a", 0, 0, 0], ["O", "4c", 0.474, 0.25, 0.5926], ["O", "8d", 0.2038, 0.5486, 0.7014]]}}, "notes_on_the_results": {"notes": ["Relaxed SmCrO₃: space group Pnma, 20 atoms in the primitive cell, 11.20 Å³ per atom, 7.43 g/cm³", "Neighbours: Sm has 8 O at 2.29 to 2.68 Å [1 more O at 3.11 Å]. Cr has 6 O (2 at 1.97, 2 at 1.98 and 2 at 1.99 Å) [CrO₆ octahedron]. O1 has 2 Cr at 1.97 Å (150° apart) and 2 Sm at 2.29 and 2.38 Å. O2 has 2 Cr at 1.98 and 1.99 Å (150° apart) and 3 Sm (1 at 2.33, 1 at 2.52 and 1 at 2.68 Å). The shortest Sm–Cr distance is 3.10 Å, Sm–Sm 3.73 Å and Cr–Cr 3.81 Å.", "Formation energy: −3.014 eV per atom, from rhombohedral Sm (space group R-3m), antiferromagnetic bcc Cr (space group Im-3m) and O₂ molecules.", "Magnetism: antiferromagnetic, with no net moment. Spins are opposed in all of the Cr–Cr pairs at 3.81 Å and in all at 3.83 Å. The spins form alternating (110) layers, 2.2 Å apart. The pairs that O bridges at over 140° are Cr–O–Cr at 3.81 Å (150°) and 3.83 Å (150°), all opposed. The moments within atomic spheres, whose radii are about 0.4 of each atom's shortest bond and so grow with it, are Cr ±2.30 μB. Sm's 4f moment is left out, since its 4f electrons are held in the core.", "This is the lowest state found from 18 collinear starts. On the structure relaxed from parallel spins, rougher runs with fewer k-points give the states these energies in meV per Cr, by the share of Cr–Cr pairs that are opposed: this order (all at 3.82 Å, all at 3.84 Å and none at 5.33 Å), −50; half at 3.82 Å, all at 3.84 Å and none at 5.33 Å, −43; none at 3.82 Å, all at 3.84 Å and none at 5.33 Å, −36; all at 3.82 Å, half at 3.84 Å and all at 5.33 Å, −35; parallel, 0. With each relaxed and with the full k-points, this state lies 53 meV per Cr below parallel spins. The list leaves out further states, from −34 up.", "Band gap (MS2): 2.67 eV, indirect, from the zone-boundary point k = (0.5, 0, 0.5) to Γ. The least direct gap is 2.73 eV, at Γ. Here k is in the reciprocal axes of the conventional cell."]}, "run_times": {"this_calculation": ["The learned potential PET-OMat, first guess at the structure, which DFT may not use (20 atoms): 10 s on 4 vCPUs (AMD EPYC).", "VASP, MS2 single point, 8 runs (20 atoms, light settings): from 8.1 min (24 k-points, spin-polarised) to 16 min (24 k-points) on 4 vCPUs (AMD EPYC), summing to 83 min.", "VASP, MS2 single point, 15 runs (spin-polarised): from 4.9 min (20 atoms, 24 k-points, light settings) to 15 min (40 atoms, 16 k-points, light settings) on 16 vCPUs, summing to 2.4 h.", "The learned potential PET-OMat, finite-difference Hessian to precondition DFT's relaxation, 2 runs (20 atoms): 10 s each on 4 vCPUs (AMD EPYC).", "VASP, MS2 relaxation, 2 runs (20 atoms, 24 k-points, spin-polarised, 3 steps): 8.6 to 17 min each on 16 vCPUs.", "VASP, MS2 single point with band energies (20 atoms, 96 k-points, bands at 151 k-points, spin-polarised): 31 min on 16 vCPUs (Intel Xeon).", "Together these used 60 vCPU-hours."]}}